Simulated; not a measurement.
{"formula": "Mg2Ag2Au3", "space_group": "C2/m", "property": "relaxed structure and formation energy", "method": {"name": "r²SCAN", "program": "dft", "known_error": "On alloys and other crystals with few anions or none in our tests, it missed measured formation enthalpies by 0.05 eV per atom and volumes by 1.5% on average. Its competing phases and elements may have used any of our builds. Put on one zero, their energies agreed within 0.13 meV per atom in nine of ten, but about one magnetic run in fifty ended in another state."}, "notes": ["A learned potential took the relaxation's first steps, and DFT finished it. No distortion of lower symmetry was looked for, except any that an order of spins or orbitals brings, so the crystal may be unstable against one.", "The values with spin–orbit coupling rest on a further run, with no atom moved. All the others leave it out.", "The hull is built from a list of measured and predicted phases of these elements, in the same method. Most of those were relaxed by a learned potential and then loosely by DFT, which in a few left the potential's cell as it was.", "In our tests the cohesive energies of 22 transition metals missed by 0.4 eV per atom on average, and a compound carries its elements' errors in proportion.", "The states at the Fermi level are averaged over about 0.1 eV.", "A label such as Au1 counts that element's sites, in the structure's order.", "The formation energy is relative to hcp Mg, fcc Ag and fcc Au.", "Our list of phases has no other structure of this formula, so none was compared."], "values": {"formation_energy_eV_per_atom": -0.331, "energy_above_hull_meV_per_atom": 52, "cohesive_energy_eV_per_atom": 3.11, "band_gap_eV": 0.0, "states_at_fermi_level_per_eV_per_atom": 0.24, "unenhanced_sommerfeld_coefficient_mJ_per_K2_per_mol_of_atoms": 0.56, "density_g_per_cm3": 11.61, "volume_Å3_per_atom": 17.48, "magnetic_order": "none", "formation_energy_with_spin_orbit_eV_per_atom": -0.335, "band_gap_with_spin_orbit_eV": 0.0, "states_at_fermi_level_with_spin_orbit_per_eV_per_atom": 0.24, "dimensions_of_bonding": 3, "is_polar": false, "nearest_neighbours_Å": {"Mg–Au": 2.81, "Ag–Ag": 2.84}, "neighbours": {"Mg": "6 Au at 2.81 to 2.88 Å, 5 Ag (2 at 2.95, 1 at 2.96 and 2 at 2.99 Å) and 1 Mg at 3.24 Å [cuboctahedron]", "Ag": "3 Ag (1 at 2.84 and 2 at 2.95 Å), 4 Au (3 at 2.88 and 1 at 2.93 Å) and 5 Mg (2 at 2.95, 1 at 2.96 and 2 at 2.99 Å) [cuboctahedron]", "Au1": "4 Mg at 2.83 Å, 6 Au (2 at 2.92 and 4 at 2.94 Å) and 2 Ag at 2.93 Å [cuboctahedron]", "Au2": "4 Mg (2 at 2.81, 1 at 2.86 and 1 at 2.88 Å), 3 Ag at 2.88 Å and 5 Au (1 at 2.92, 2 at 2.94 and 2 at 3.00 Å) [cuboctahedron]"}, "lowest_mixture_of_other_formulas": [{"formula": "Mg2Au3", "space_group": "I4/mmm", "share_of_atoms": 0.536, "formation_energy_eV_per_atom": -0.533, "structure_is_from": "Alexandria"}, {"formula": "Ag8Au", "space_group": "I4/mmm", "share_of_atoms": 0.321, "formation_energy_eV_per_atom": -0.03, "structure_is_from": "Alexandria"}, {"formula": "MgAu", "space_group": "Pm-3m", "share_of_atoms": 0.143, "formation_energy_eV_per_atom": -0.61, "structure_is_from": "the Materials Project"}], "energy_above_that_mixture_meV_per_atom": 52}, "structure": {"cell": {"a": 9.184, "b": 4.09, "c": 6.575, "beta": 97.85}, "sites": [["Mg", "4i", 0.4234, 0, 0.2629], ["Ag", "4i", 0.1392, 0, 0.4286], ["Au", "2a", 0, 0, 0], ["Au", "4i", 0.2831, 0, 0.8461]], "relaxed_in": "r²SCAN", "before_relaxation": {"source": "a calculated one from the Alexandria database", "space_group": "C2/m", "cell": {"a": 9.35, "b": 4.109, "c": 6.611, "beta": 96.96}, "sites": [["Mg", "4i", 0.4222, 0, 0.2642], ["Ag", "4i", 0.1392, 0, 0.4302], ["Au", "2a", 0, 0, 0], ["Au", "4i", 0.2852, 0, 0.848]]}}, "notes_on_the_results": {"notes": ["No lower state came from starting with parallel spins."]}, "run_times": {"relaxation_and_ground_state": ["The learned potential PET-MAD, first guess at the structure, which DFT may not use (7 atoms): 11 s on 4 vCPUs (Intel Xeon).", "r²SCAN single point, 4 runs (7 atoms): from 10 s (72 k-points, spin-polarised) to 19 s (288 k-points, spin-polarised, light settings) on 4 vCPUs (AMD EPYC), summing to 58 s.", "r²SCAN single point (7 atoms, 768 k-points): 11 s on 16 vCPUs (AMD EPYC).", "r²SCAN relaxation, 2 runs (7 atoms, 5 steps): 14 s (320 k-points) and 17 s (768 k-points) on 16 vCPUs (AMD EPYC).", "r²SCAN single point with band energies (7 atoms, 400 k-points, bands at 465 k-points): 13 s on 16 vCPUs (AMD EPYC).", "r²SCAN single point with density of states (7 atoms, 192 k-points, 1,536-point k-mesh for the density of states): 10 s on 16 vCPUs (AMD EPYC).", "r²SCAN+SOC single point with density of states (7 atoms, 192 k-points, 1,536-point k-mesh for the density of states): 36 s on 16 vCPUs (AMD EPYC).", "Together these used 32 vCPU-minutes."]}}